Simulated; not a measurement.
{"formula": "Sc5RhAl4", "space_group": "P4/mmm", "property": "optical response and colour of a metal", "method": {"name": "r²SCAN", "program": "dft", "known_error": "In our tests on 21 metals, its reflectance near 633 nm missed the measured one by 4 percentage points in the median, but by 19 to 28 in copper, TiN and AuAl₂, and in an earlier test by 38 in VN."}, "notes": ["The spectrum is that of independent particles, without local fields or spin–orbit coupling. The free electrons' damping isn't calculated, but taken as 0.1 eV. The transitions between bands are smeared by 0.1 eV, and their lifetimes, which would smooth peaks and dips, are left out.", "A reflectance is a flat surface's at normal incidence, and the colour is that of its mirror reflection in daylight. They and ε are means over polarisations. The film is free-standing and has that mean ε, and the sunlight is AM1.5G. The sphere is far smaller than the wavelength, and a value for a range is a mean over photon energy.", "The lowest plasmon is taken as the first energy at which ε₁ rises through zero with an ε₂ under 2, or under 5 if that zero is sharp. The strongest peak of energy loss can lie far higher. Over 8 eV ε₁ often grazes zero, so the plasmon can be many eV wide, and another zero could have counted. Its energy hasn't been tested against measurement."], "values": {"unscreened_plasma_energy_of_free_electrons_eV": 3.42, "least_unscreened_plasma_energy_over_polarisations_eV": 2.57, "polarisation_of_plasmon_and_onset": "across c", "lowest_plasmon_eV": 14.31, "interband_onset_eV": null, "reflectance_percent": {"450 nm": 51, "550 nm": 59, "633 nm": 60, "650 nm": 60}, "permittivity_at_633_nm": {"ε1": -1.4, "ε2": 28}, "interband_ε2": {"0.5 eV": 22, "0.75 eV": 16, "1 eV": 15, "1.25 eV": 22, "1.5 eV": 32, "2 eV": 27, "3 eV": 13, "5 eV": 7.1}, "plasmonic_quality_−ε1/ε2_at_633_nm": 0.05, "colour_CIELAB": {"L*": 81, "a*": -1, "b*": 6, "C*": 6}, "sunlight_absorbed_by_an_opaque_piece_percent": 44, "daylight_through_a_10_nm_film_percent": 19, "width_of_hyperbolic_range_eV": 0.0, "absorption_of_a_small_sphere_in_water_um2_per_um3": {"400 to 700 nm": 15, "700 to 1350 nm": 3.5}, "mean_interband_ε2_from_800_to_2500_nm": 20}, "structure": {"cell": {"a": 3.342, "c": 16.707}, "sites": [["Sc", "1a", 0, 0, 0], ["Sc", "2g", 0, 0, 0.205], ["Sc", "2g", 0, 0, 0.4097], ["Rh", "1d", 0.5, 0.5, 0.5], ["Al", "2h", 0.5, 0.5, 0.1025], ["Al", "2h", 0.5, 0.5, 0.3076]], "relaxed_in": "r²SCAN", "starting_structure": "a calculated one from the Alexandria database"}, "ground_state": {"method": "r²SCAN", "program": "dft", "energy_above_hull_meV_per_atom": 26, "magnetic_order": "none"}, "notes_on_the_results": {"notes": ["The free electrons' plasma energy is 3.42 eV (3.8 across c and 2.6 along c). The plasmon is given for light polarised across c, where the crystal conducts best. That polarisation's ε₁ first rises through zero at 0.83 eV, but with an ε₂ of 19 that is too damped to count as a plasmon. The lowest zero that is sharp, or has little loss, is the plasmon at 14.31 eV.", "Up to 8 eV, the mean ε₂ of the transitions between bands has local peaks of 35 at 1.7 eV and 8.8 at 6.1 eV. For light polarised across c, the ε₂ of the transitions between bands is already over 1 at 0.3 eV, the lowest energy that is looked at, so no onset is given. A clear window, in which it stays under 1 just above the plasmon, is looked for only where the plasmon lies under 5 eV.", "At 633 nm, depending on the polarisation, it reflects 59% across c and 62% along c, a contrast of 3 points.", "The absorption of a small sphere of it in water has no strong, clear peak between 0.5 and 5 eV, but rises to 74 μm² per μm³ by 5 eV. The sphere's plasmon needs ε₁ near −3.5 and a small ε₂.", "From 0.65 eV to 0.82 eV, ε₁ is negative for one polarisation and positive for another, and that is the widest of several such stretches. But to count as hyperbolic it has to be larger in size than ε₂ in both, and no such range is 0.05 eV wide. Within that stretch it comes nearest at 0.70 eV, where ε is −7.0 + 21i across c and 5.2 + 17i along c."]}, "run_times": {"this_property": ["r²SCAN single point with independent-particle optics (10 atoms, 324 k-points, 162-point k-mesh for the optics, 130 bands, k·p interpolation between the k-points): 71 s on 4 vCPUs (AMD EPYC)."]}}